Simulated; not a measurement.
{"step": "Al(CH3)3* + PtF6* → Al(CH3)3F* + PtF5*", "face": "Pt(111)", "about": "Part of a network of reactions for the thermal atomic layer deposition of Pt on itself. The slab was cut from the crystal at rev-vdW-DF2's lattice (a = 3.954 Å), and is 6.8 Å thick, with its lowest 50% of atoms held. In rev-vdW-DF2's tests of this slab with Cl, CO and an adatom, a finer k-mesh than the energies' moved an energy of adsorption by up to 0.02 eV (1.5%), a wider cell (where the site was the same) by 0.03 eV (1.7%), and more held layers by 0.04 eV (2.7%), where the percentages are of those energies' mean size.", "method": "Plane-wave PAW DFT in our DFT code. rev-vdW-DF2 made the structures and vibrations, from starts that learned potentials proposed, and r²SCAN+rVV10, optB88-vdW and RPBE are single points on those structures. optB88-vdW is close kin to rev-vdW-DF2, so their agreement shows little, and RPBE has no dispersion, so it binds large fragments too weakly. A star marks what is adsorbed. Each fragment is alone in its cell on a clean face, where a film that grows is crowded and rough. Energies are electronic, with no zero-point energy unless they say so. The slab is Pt100, with its lowest 50 atoms held, in a cell of 1.69 nm² by 25 Å, with a dipole correction. Its k-mesh is 2×2 shifted for structures and 2×2 shifted for energies, which are extrapolated from a Gaussian smearing of 0.2 eV. Each energy had a search for lower electronic states. rev-vdW-DF2's also tested for a magnet, and the other methods have spin only where it found one. Wavenumbers are with the slab held still, so by the reduced mass the stretch of a bond to one of its atoms is too low, by up to about half where that atom is much the lighter. Reactants and products are each at their lowest found, and apart, from runs that aren't among those timed here. For a metal complex that any cycle doses, a whole silane, H2, O2, O3 and N2O, that is only among the forms in which it lands from the gas. Atoms count as bonded within 1.22 times the sum of their covalent radii plus 0.1 Å, and hollows of different stacking aren't told apart.", "search": "The learned potential PET-MAD began 36 scans and 80 guesses with the bonds half made, and refined the lowest. Another learned potential climbed from 32 copies of the lowest tops. DFT tried 3 of the lowest paths, and a lower one may exist. Moves between sites and conformers are taken to be faster than the step. One calculator jumped between all these structures, which is the likely cause of any warning on its trajectory's energy.", "known_errors": ["Against 15 barriers of small molecules on Ru, Rh, Ir and NiAl, derived from measurements (three are those of functionals that match molecular beams, one of them RPBE), the mean absolute error was 0.41 eV (46% of the mean size) in rev-vdW-DF2, 0.50 (55%) in r²SCAN+rVV10, 0.35 (39%) in optB88-vdW and 0.16 (18%) in RPBE. On average rev-vdW-DF2 put the 7 from the gas 0.56 eV (77%) too low, the 5 splittings on the surface 0.29 eV (31%) too low and the 3 recombinations 0.28 eV (22%) too high. In rev-vdW-DF2, 29 differences between them of over 0.2 eV (0.87 on average) were 58% off, and 86% had the right sign. So rev-vdW-DF2 missed our pass mark (0.2 eV and 25%, with differences under 50% off and 85% right in sign). RPBE met it. Trends between faces are barely tested. No measured case had a halogen, a precursor or a large ligand, or was on Mo or a silicide.", "In all 26 whole reactions that were checked against tabulated enthalpies (of metal halides, carbonyls and RuO₄), all four methods put the way from the gaseous precursor to the film too far uphill, by a mean 1.6 to 1.9 eV a molecule (47% to 57% of the mean size). Their spread doesn't show this error, and how it's shared among the steps is unknown.", "A random 162 steps were searched again on PET-MAD alone, about three times as hard and from another seed. In rev-vdW-DF2 its top was over 0.1 eV lower (about 14% of a typical barrier) in 24, and that much higher in 11. Only 10 of the lower ones were converged saddles that lead to the products, and those were at most 0.5 eV lower.", "As a test of the program alone, VASP made r²SCAN+rVV10 single points on the same structures for 1099 steps of smaller fragments without spin. Its barriers differed from our DFT code's by a mean 0.004 eV (0.6% of their mean size), and by at most 0.03."], "outcome": "On the lowest proposed path DFT couldn't converge this step's saddle, so the barrier is only an estimate, which may be too high or too low. The top is no stationary point: DFT relaxed it with its reacting coordinates held where PET-MAD's path was highest, and with springs on any other bond within the adsorbate that was about to part. ", "reaction_energy_eV": {"rev-vdW-DF2": -1.95, "r²SCAN+rVV10": -2.16, "optB88-vdW": -1.92, "RPBE": -1.44, "range": "0.72 eV, 39% of their mean size (0.24 eV without RPBE)", "signs": "agree"}, "in_rev-vdW-DF2": {"apart": {"Al(CH3)3*": "Al to 3 Pt; C to 1 Pt (×2)", "PtF6*": "F to 1 Pt (×3)", "Al(CH3)3F*": "Al to 3 Pt; C to 1 Pt (×3)", "PtF5*": "Pt to 1 Pt; F to 1 Pt (×2)"}, "at_the_top": {"bonds_to_the_slab_Å": {"Al1–Pt(s)": [2.41, 2.57, 2.73], "C6–Pt(s)": [2.09], "C10–Pt(s)": [2.12], "F16–Pt(s)": [2.28], "F18–Pt(s)": [2.35], "F19–Pt(s)": [2.16]}, "own_bonds_Å": {"Al1–C2": 1.94, "Al1–C6": 2.42, "Al1–C10": 2.42, "Pt14–F15": 1.91, "Pt14–F16": 2.01, "Pt14–F17": 1.92, "Pt14–F18": 2.01, "Pt14–F19": 2.01, "Pt14–F20": 1.91}, "bader_charge_e": -0.01, "bader_charges_e": {"Al1": 2.17, "C2": -0.73, "C6": -0.25, "C10": -0.25, "Pt14": 1.93, "F15": -0.52, "F16": -0.57, "F17": -0.53, "F18": -0.6, "F19": -0.55, "F20": -0.51}, "work_function_eV": {"clean": 5.94, "with_it": 6.74}, "d_band_centre_of_the_bonded_atoms_when_clean_eV": -2.17, "largest_move_of_a_slab_atom_Å": 0.32, "wavenumbers_cm-1": "24i 34 36 55 68 76 86 94 98 114 130 160 169 176 182 207 210 212 218 221 230 233 246 269 280 285 321 423 448 457 458 477 585 605 607 651 679 698 725 741 776 789 1187 1203 1228 1356 1366 1385 1400 1419 1439 2898 2908 2944 2953 2963 3004 3011 3028 3037"}}, "notes": ["PtF6* is taken as it lands from the gas, with no full bond from its Pt to the slab. A form with one may be much lower, and may be the one in which it lands on another face.", "Whatever has over nine atoms other than H is in a wider cell than the rest. Each energy is taken against its own cell's clean slab.", "In rev-vdW-DF2, r²SCAN+rVV10, optB88-vdW the top lies below the reactants or the products, so the barrier is only the rise to the higher of those."], "notes_on_the_results": {"doubts": ["Al(CH3)3* is 0.90 eV higher in rev-vdW-DF2 in the lowest pose found with no bond past the usual limit."]}, "run_times": ["a search for a fragment's poses with the learned potential PET-MAD (113 atoms): 1,199 s on 16 vCPUs (AMD EPYC).", "a search for a step's saddles with the learned potential PET-MAD (120 atoms): 5,941 s on 16 vCPUs (Intel Xeon).", "rev-vdW-DF2 search for a saddle and its ends in our DFT code, with the learned potential PET-MAD choosing the steps, 2 runs (120 atoms): 1,551 to 9,113 s each on 16 vCPUs (AMD EPYC, Intel Xeon).", "rev-vdW-DF2 relaxation of a slab in our DFT code (100 atoms): 124 s on 16 vCPUs (Intel Xeon).", "rev-vdW-DF2 single point on a slab in our DFT code, with a search for lower electronic states, 3 runs (100 to 120 atoms): 39 to 1,068 s each on 16 vCPUs (AMD EPYC).", "r²SCAN+rVV10 single point on a slab in our DFT code, with a search for lower electronic states, 2 runs (100 to 120 atoms): 258 to 360 s each on 16 vCPUs (AMD EPYC).", "optB88-vdW single point on a slab in our DFT code, with a search for lower electronic states, 2 runs (100 to 120 atoms): 83 to 326 s each on 16 vCPUs (AMD EPYC, Intel Xeon).", "RPBE single point on a slab in our DFT code, with a search for lower electronic states, 2 runs (100 to 120 atoms): 174 to 319 s each on 16 vCPUs (Intel Xeon).", "searches for saddles and their ends with a learned potential, and not DFT (120 atoms): 40 s on one shared H100.", "rev-vdW-DF2 force constants of an adsorbate by finite differences in our DFT code, 4 runs (120 atoms): 1,086 to 2,627 s each on 16 vCPUs (AMD EPYC, Intel Xeon)."]}